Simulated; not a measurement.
{"formula": "BaSnSi3O9", "space_group": "P-6c2", "property": "surface energy and band edges", "of": {"face": "(1 1 -2 0)", "termination": "half a plane of Si2O4, with O at 0.19 Å beneath it as cut"}, "method": {"name": "r²SCAN on a slab, with HSE06 for the band edges that are marked so", "program": "dft", "known_error": "In our tests on ten faces, ionisation energies were on average 0.4 eV off in HSE06 and 0.8 in r²SCAN, and up to 1.1 and 1.7 too low (MgO), and seven faces' affinities 0.3 and 0.4 eV off on average, and up to 0.9 and 1.2; the surface energy is untested."}, "notes": ["The cut parts groups that share a corner in the crystal, and leaves the bridging O on only one of them. Such a face may bond again in a way that wasn't found, and lie much lower.", "The band edges are the crystal's own, and leave out the face's states in the gap.", "The cut leaves half of one plane on each side, and a face that ends in a whole plane can have very different values.", "The slab is bare and stoichiometric. A learned potential (PET-OMat) chose its cut and starting positions, from which r²SCAN relaxed it, with its middle held. A reconstruction may have been missed.", "The values leave out spin–orbit coupling.", "The remaining notes are on the crystal's structure and ground state.", "The gap in r²SCAN is typically 20 to 30% too narrow, by our tests."], "caution": "Some of these results are doubtful; see the notes after them.", "values": {"surface_energy_J_per_m2": 1.59, "ionisation_energy_eV": 8.03, "electron_affinity_eV": 3.37, "ionisation_energy_hse06_eV": 8.88, "electron_affinity_hse06_eV": 3.08, "gap_at_face_eV": 0.94, "filled_surface_states_above_valence_top_eV": 1.85, "empty_surface_states_below_conduction_bottom_eV": 1.86, "tensile_surface_stress_averaged_over_directions_N_per_m": 1.2, "outer_atoms_move_out_from_slab_middle_A": {"O": -0.05, "Si": -0.7}}, "structure": {"cell": {"a": 6.753, "c": 9.888}, "sites": [["Ba", "2a", 0, 0, 0], ["Sn", "2c", "1/3", "2/3", 0], ["Si", "6k", 0.4479, 0.0503, 0.25], ["O", "6k", 0.4173, 0.2774, 0.25], ["O", "12l", 0.0873, 0.41, 0.1144]], "relaxed_in": "r²SCAN", "starting_structure": "a measured one from the Crystallography Open Database", "slab": {"atoms": 168, "thickness_A": 20.3, "surface_cell": {"a": 9.89, "b": 11.7, "gamma": 90.0}}}, "ground_state": {"method": "r²SCAN", "program": "dft", "energy_above_hull_meV_per_atom": 0, "magnetic_order": "none"}, "notes_on_the_results": {"notes": ["Relaxing forms new Si–O bonds of 1.79 Å in place of severed ones.", "It moves O atoms by up to 1.8 Å, so the values are of a face that has rearranged, and may no longer end as it was cut.", "The face's states suggest that broken Si–O bonds are left dangling, and a face that rebonds can have a far lower energy and other band edges.", "The cut breaks 3.5 Ba–O (2.77 Å), 3.5 Si–O (1.64 to 1.65 Å) and 3.5 Sn–O (2.04 Å) bonds per nm², besides 6.9 Ba–O (3.50 Å) contacts, for the two new faces together."]}, "run_times": {"this_property": ["The learned potential PET-OMat, first guess at the structure, which DFT may not use (28 atoms): 10 s on 4 vCPUs (AMD EPYC).", "The learned potential PET-OMat, screening and relaxations of candidate slabs, 7 runs: from 2.2 min (at most 128 atoms, 1 face) to 8.0 min (at most 128 atoms, 9 faces) on 16 vCPUs, summing to 34 min.", "r²SCAN single point, 22 runs: from 17 s (56 atoms, 18 k-points) to 12 min (168 atoms, 25 k-points, cell with vacuum) on 16 vCPUs (AMD EPYC), summing to 72 min.", "r²SCAN single point, 5 runs (28 atoms): from 23 s (32 k-points) to 46 s (42 k-points) on 4 vCPUs, summing to 3.0 min.", "r²SCAN relaxation in a fixed cell, 4 runs (cell with vacuum): from 94 s (112 atoms, 4 k-points, 8 steps) to 4.0 min (168 atoms, 6 k-points, 8 steps) on 16 vCPUs (AMD EPYC), summing to 11 min.", "r²SCAN single point with band energies (168 atoms, 9 k-points, bands at 12 k-points, cell with vacuum): 5.2 min on 16 vCPUs (AMD EPYC).", "r²SCAN single point with band energies, 2 runs (28 atoms, bands at 1 k-point): 17 s (18 k-points) and 19 s (3×3×3 k-mesh) on 4 vCPUs (AMD EPYC).", "HSE06 single point with band energies (28 atoms, 18 k-points, bands at 1 k-point): 24 s on 16 vCPUs (Intel Xeon).", "HSE06 single point (112 atoms, 4 k-points, cell with vacuum): 88 min on 32 vCPUs (AMD EPYC).", "Together these used 80 vCPU-hours.", "These runs were for 9 cuts of its faces together."]}}